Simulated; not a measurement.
{"formula": "PuNbO4", "space_group": "C2/c", "property": "magnetic ground state among collinear orders", "method": {"name": "r²SCAN", "program": "dft", "known_error": "On compounds of Ce, Yb and the actinides in our tests, it told rightly whether a magnet has a net moment or is an antiferromagnet in 29 of 41, and gave moments to 30 of 43 that have no magnetic order."}, "notes": ["The moments are spins alone, and a site's is that within a sphere whose radius is about 0.4 of its atom's shortest bond.", "The values with spin–orbit coupling rest on a further run, with no atom moved and the spins started along c. All the others leave it out. A small change in an actinide's spin doesn't show that the coupling matters little.", "A partly filled 5f shell has several states in r²SCAN, and a calculation can end in one that is up to 0.1 eV per atom above the lowest, with another gap and another ranking of the magnetic orders.", "The moments on plutonium are the spins alone, without the orbital moment, which opposes the spin and is usually as large or larger. The real moments on plutonium, and their order, may be quite different, or they may vanish. With five 5f electrons plutonium's real moment is about 1 μB at most, and with six it is zero, so a larger spin here doesn't mean a larger real moment.", "r²SCAN puts the filled 5f levels of plutonium too high and the empty ones too low, so the real gap may be much wider than r²SCAN's, as it was by 1.5 to 2 eV in our tests of three dioxides.", "With spin–orbit coupling a gap in r²SCAN is usually too narrow, so it needn't be nearer the real one than the gap without."], "caution": "Some of these results are doubtful; see the notes after them.", "structure": {"cell": {"a": 7.212, "b": 11.241, "c": 5.146, "beta": 130.91}, "sites": [["Pu", "4e", 0, 0.1311, 0.25], ["Nb", "4e", 0, 0.6029, 0.25], ["O", "8f", 0.151, 0.2913, 0.6598], ["O", "8f", 0.2374, 0.4692, 0.1975]], "relaxed_in": "r²SCAN", "starting_structure": "a calculated one, made by putting other elements into a structure from the Materials Project or the Crystallography Open Database and relaxing it with the learned potential PET-OMat"}, "values": {"magnetic_order": "antiferromagnetic", "kind_of_order_is_decided_in_this_method": true, "net_moment_μB_per_formula_unit": 0.0, "site_moments_μB": {"Pu": [4.41, -4.41]}, "with_spin_orbit": {"sizes_of_spin_moments_μB": {"Pu": 4.23}}, "without_it_on_the_same_k_points": {"sizes_of_spin_moments_μB": {"Pu": 4.41}}, "list_of_orders": [{"order": "spins opposed in half of the Pu–Pu pairs at 3.82 Å, all at 3.91 Å and half at 6.68 Å", "energy_meV_per_magnetic_atom": -2.3}, {"order": "the ground state's order (spins opposed in all of the Pu–Pu pairs at 3.82 Å, all at 3.91 Å and none at 6.68 Å)", "energy_meV_per_magnetic_atom": -2.3}, {"order": "spins opposed in none of the Pu–Pu pairs at 3.82 Å, all at 3.91 Å and all at 6.68 Å", "energy_meV_per_magnetic_atom": -2.2}, {"order": "spins opposed in all of the Pu–Pu pairs at 3.82 Å, half at 3.91 Å and half at 6.68 Å", "energy_meV_per_magnetic_atom": -0.6}, {"order": "parallel spins", "energy_meV_per_magnetic_atom": 0}]}, "ground_state": {"method": "r²SCAN", "program": "dft", "energy_above_hull_meV_per_atom": 0}, "notes_on_the_results": {"notes": ["By their coarse meshes of k-points, the list's energies can be several meV off.", "Spins are opposed in all of the Pu–Pu pairs at 3.82 Å and in all at 3.91 Å. The spins form alternating (010) layers, 2.7 to 2.9 Å apart.", "This is the lowest state found from ten collinear starts. The list's distances and energies, per Pu, are from rougher runs with fewer k-points, on the structure relaxed from parallel spins. With the full k-points, and relaxed only where that promised a gain, this state lies 2.2 meV per Pu below parallel spins. Relaxing this order promised next to no gain, so its structure is the one to which the parallel start relaxed. The order that is lowest in the list has no final run to set against this one, so the pattern of the opposed spins is in doubt. The list leaves out further states, from +0.2 up."]}}